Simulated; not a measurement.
{"formula": "La2PuO6", "space_group": "Immm", "property": "effective masses", "method": {"name": "r²SCAN without spin–orbit coupling or phonons, as the bare bands' conductivity masses, averaged over each edge's carriers at 300 K", "program": "The DFT code and BoltzTraP2 26.3.1"}, "notes": ["A carrier's mass is the harmonic mean over directions.", "The distance to the next band is the least at one k-point, among the states within 0.1 eV of the edge.", "A density-of-states mass is that of one band with both spins which would hold as many carriers.", "The moments are held in their order, which a real crystal may have lost at 300 K. Another order, even of nearly the same energy, can halve or double a heavy mass.", "In reality an actinide's 5f bands are much changed by spin–orbit coupling and by correlation, which are left out, so the figures for any edge that is made of them are only a rough guide.", "Coordinates of k are in the reciprocal axes of the conventional cell.", "The remaining notes are on the crystal's structure and ground state.", "A partly filled 5f shell has several states in r²SCAN, and a calculation can end in one that is up to 0.1 eV per atom above the lowest, with another gap and another ranking of the magnetic orders.", "r²SCAN puts the filled 5f levels of plutonium too high and the empty ones too low, so the real gap may be much wider than r²SCAN's, as it was by 1.5 to 2 eV in our tests of three dioxides.", "r²SCAN can choose the wrong magnetic order, or give one to a crystal that really has none."], "caution": "Some of these results are doubtful; see the notes after them.", "values": {"electron_mass_mₑ": 2.3, "electron_masses_by_direction_mₑ": {"along a": 2.1, "along b": 2.2, "along c": 2.7}, "electron_density_of_states_mass_mₑ": 1.3, "effective_density_of_conduction_states_at_300_K_per_cm3": 3.7e+19, "conduction_bottom_at": "zone-boundary point k = (0, 0, 1)", "distance_to_the_next_conduction_band_of_its_spin_eV": 0.53, "distance_to_the_conduction_bottom_of_the_other_spin_eV": 1.31, "hole_mass_mₑ": 5.3, "hole_masses_by_direction_mₑ": {"along c": 4.3, "along b": 5.0, "along a": 7.1}, "hole_density_of_states_mass_mₑ": 6.9, "effective_density_of_valence_states_at_300_K_per_cm3": 4.6e+20, "valence_top_at": "zone-boundary point k = (0, 0.5, 0.5)", "distance_to_the_next_valence_band_of_its_spin_eV": 0.24, "distance_to_the_valence_top_of_the_other_spin_eV": 0.42}, "structure": {"cell": {"a": 4.022, "b": 5.562, "c": 11.383}, "sites": [["La", "4i", 0, 0, 0.3386], ["Pu", "2a", 0, 0, 0], ["O", "4h", 0, 0.2792, 0.5], ["O", "8l", 0, 0.2335, 0.147]], "relaxed_in": "r²SCAN", "starting_structure": "a calculated one, made by putting other elements into a structure from the Materials Project or the Crystallography Open Database and relaxing it with the learned potential PET-OMat"}, "ground_state": {"method": "r²SCAN", "program": "dft", "energy_above_hull_meV_per_atom": 55, "magnetic_order": "ferromagnetic", "kind_of_order_is_decided_in_this_method": false}, "notes_on_the_results": {"notes": ["HSE06 puts the conduction bottom at zone-boundary point k = (0.5, 0, 0.5), so the electrons' masses may differ from these.", "HSE06 puts the valence top near k = (0.4, 0, 1), so the holes' masses may differ from these.", "The gap of these bands, 0.38 eV, is well under HSE06's, 1.79, so their edges may be other states than the real ones, or have other shapes.", "The remaining notes are on the crystal's structure and ground state.", "The crystal lies 55 meV per atom above another structure of this formula, one built by analogy with a form of La₂MoO₆, in space group C2/c.", "The ground state's moments on plutonium are the spins alone, without the orbital moments that spin–orbit coupling brings. The real moments on plutonium, and their order, may be quite different, or they may vanish.", "The magnetic order is undecided, since the lowest states are too close to rank with confidence.", "The gap depends on the order: in r²SCAN and on the same k-points, another state, with opposed spins and no net moment, has a gap that is 0.21 eV wider."], "on_the_method": {"known_error": "We have no test on magnets or on bands as narrow as its holes', whose masses depend strongly on the functional, and whose real carriers often hop as small polarons."}}, "run_times": {"this_property": ["r²SCAN single point with band energies, 5 runs (9 atoms, 480 k-points, spin-polarised): from 17 s (bands at 21 k-points) to 54 s (bands at 299 k-points) on 16 vCPUs (Intel Xeon), summing to 3.0 min.", "BoltzTraP2, band interpolation and Boltzmann transport (9 atoms, 6 bands, 357 irreducible k-points): 8 s on 4 vCPUs (AMD EPYC).", "Together these used 49 vCPU-minutes."]}}